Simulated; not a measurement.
{"property": "binding energies and charge levels of a defect pair", "host": "β-Ga₂O₃", "formula": "Ga2O3", "space_group": "C2/m", "defect": "Li on a site of Ga next to Sn on a site of Ga", "symbol": "Li_Ga–Sn_Ga", "method": "The defects' values and the gaps are calculated by DFT, and not measured. The main ones are the hybrid HSE06's, with PBE0's and r²SCAN's beside them where those were obtained. The program is the DFT code (and for some runs version 0.2.0), a plane-wave PAW code, at 420 eV, with one mean-value k-point in each supercell. In every functional the cell is held at r²SCAN's lattice, and the host's sites and the distances between them are r²SCAN's. At each charge r²SCAN relaxed many starts in the small cell (sites, bonds made or broken, spins and random moves), and the best of those in the main cell. HSE06 then relaxed the best few at the charges that might be stable, with further starts where a carrier might settle on one atom. PBE0, whose gap is wider, relaxed HSE06's lowest states again. Charged cells have Kumagai and Oba's correction (Phys. Rev. B 89, 195205), by our own code, with the static permittivity. Band edges are the perfect crystal's in the same functional, a hybrid's from a coarse mesh plus r²SCAN's change to a fine one, and they aren't shifted to the measured gap. As a check of the size, r²SCAN's lowest structures were relaxed again in the large cell. There is no spin–orbit coupling, dispersion term or vibrational energy. Each run's spin is collinear and fixed. Open shells with no net spin were tried only on dangling bonds in a covalent crystal, or where some moments had turned over by themselves. Holes on separate anions were mostly tried only with parallel spins, so their net spin is undecided.", "known_error": "Against 60 measured levels of pairs, most of them in Si and none a deep one in an oxide, this method's HSE06 missed by 0.09 eV on average and by at most 0.42, so close levels or spins may be in the wrong order, and 14 of the 60 came out metastable or at or beyond a band's edge. Against 18 measured binding energies HSE06 missed by 0.21 eV on average and by at most 0.74, nearly always binding too strongly. Other functionals' values weren't checked against measurements. Levels in wide-gap oxides and nitrides are probably less sure, since they move with the share of exact exchange. The large cell moved about 95% of r²SCAN's levels and bindings by 0.09 eV or less, though it tends to move a layered host's further. Searching 61 defects again, with three times the random moves, found a lower state in HSE06 for 5 of them, by 0.2 to 0.5 eV, and at 7 of 183 stable charges.", "definitions": "The two parts are nearest neighbours of their kinds of site, and an interstitial lies beside its partner or on an atom beside it. A binding energy is the separate parts' energy less the pair's, so it's positive where they attract. At a fixed charge the parts share it in the cheapest way that their counted states allow, which may leave a hole (h⁺) or an electron (e⁻) to the crystal. At a given Fermi level each has its own stable charge, and electrons come and go at that level. A neutral defect is the lowest of its neutral state and its charged ones with their carriers given to the crystal, at the band's edge or self-trapped. Each charge has the lowest sites, shape and spin that were found for it, so a level may join states on unlike sites. Levels are thermodynamic. Stable charges, structures and unlabelled values are HSE06's. A level at or just beyond an edge is of a localised state, and may lie inside the real gap, above all where HSE06's is too narrow. Another functional's values are for the same charges, from its own valence band, and may lie outside its own gap. They're left out where no such state was obtained in it, or its lowest isn't counted. A state isn't counted if a carrier has over 30% of its weight spread on the far half of the atoms, so shallow, hydrogen-like levels are missing, and such a donor or acceptor shows as charged across the gap. Nor is one in which the host breaks down at an extreme charge, by joining its anions with more holes than the parts bring or by further atoms leaving their sites, though most that have a milder charge's shape do count, as do most pairs with v_O at +2. Such states weren't searched in full. A state's energy is its cell's less the perfect cell's, with its electrons exchanged at the valence band's top and no reservoir for its atoms. Its nearest atoms are in Å from its middle. An atom's moment is the spin in its share of the cell, which can be a neighbour's dangling bond's. A small v is a vacancy.", "notes_with_values_in_HSE06_unless_they_name_another_method": ["Some of these results are doubtful; see the notes after them."], "band_gap_eV": {"HSE06": 4.18, "PBE0": 4.9, "r2SCAN": 3.03}, "binding_energies": {"at_fixed_charge": [{"reaction": "Li_Ga(+1) + Sn_Ga(+1) → Li_Ga–Sn_Ga(+2)", "binding_eV": {"HSE06": -0.06, "PBE0": -0.06, "r2SCAN": -0.07, "r2SCAN_in_the_large_cell": -0.06}}, {"reaction": "Li_Ga(0) + Sn_Ga(+1) → Li_Ga–Sn_Ga(+1)", "binding_eV": {"HSE06": 0.2, "PBE0": 0.2, "r2SCAN": 0.24, "r2SCAN_in_the_large_cell": 0.24}}, {"reaction": "Li_Ga(-1) + Sn_Ga(+1) → Li_Ga–Sn_Ga(0)", "binding_eV": {"HSE06": 0.54, "PBE0": 0.55, "r2SCAN": 0.59, "r2SCAN_in_the_large_cell": 0.59}}, {"reaction": "Li_Ga(-2) + Sn_Ga(+1) → Li_Ga–Sn_Ga(-1)", "binding_eV": {"HSE06": 0.97, "PBE0": 0.98, "r2SCAN": 0.97, "r2SCAN_in_the_large_cell": 0.95}}], "by_fermi_level_in_HSE06": [{"fermi_level": "the host's own trapped hole's", "reaction": "Li_Ga(+1) + Sn_Ga(+1) → Li_Ga–Sn_Ga(+2)", "doubt": "Undecided, since in HSE06 it would move by -0.8 eV with the rearranged states that aren't counted.", "binding_eV": {"HSE06": -0.06}}, {"fermi_level": "mid-gap", "reaction": "Li_Ga(-2) + Sn_Ga(+1) → Li_Ga–Sn_Ga(-1)", "binding_eV": {"HSE06": 0.97}}, {"fermi_level": "the conduction band's bottom", "reaction": "Li_Ga(-2) + Sn_Ga(+1) → Li_Ga–Sn_Ga(-1)", "binding_eV": {"HSE06": 0.97}}], "between_neutral_defects_in_HSE06": {"binding_eV": {"HSE06": 3.38}, "with_their_carriers_in_the_crystal": ["Sn_Ga(+1)"]}}, "stable_charges_in_HSE06": [2, 1, 0, -1], "charge_transition_levels": [{"transition": "(+2/+1)", "above_valence_band_eV": {"HSE06": 0.79, "PBE0": 1.18, "r2SCAN": -0.06, "r2SCAN_in_the_large_cell": -0.04}, "below_conduction_band_in_HSE06_eV": 3.4}, {"transition": "(+1/0)", "above_valence_band_eV": {"HSE06": 1.0, "PBE0": 1.38, "r2SCAN": 0.26, "r2SCAN_in_the_large_cell": 0.27}, "below_conduction_band_in_HSE06_eV": 3.18}, {"transition": "(0/-1)", "above_valence_band_eV": {"HSE06": 1.18, "PBE0": 1.57, "r2SCAN": 0.46, "r2SCAN_in_the_large_cell": 0.48}, "below_conduction_band_in_HSE06_eV": 3.0}], "parts_alone": {"Li_Ga": {"stable_charges_in_HSE06": [1, 0, -1, -2], "charge_transition_levels": [{"transition": "(+1/0)", "above_valence_band_eV": {"HSE06": 1.05, "PBE0": 1.44, "r2SCAN": 0.24, "r2SCAN_in_the_large_cell": 0.26}, "below_conduction_band_in_HSE06_eV": 3.13}, {"transition": "(0/-1)", "above_valence_band_eV": {"HSE06": 1.34, "PBE0": 1.73, "r2SCAN": 0.61, "r2SCAN_in_the_large_cell": 0.62}, "below_conduction_band_in_HSE06_eV": 2.84}, {"transition": "(-1/-2)", "above_valence_band_eV": {"HSE06": 1.61, "PBE0": 2.0, "r2SCAN": 0.84, "r2SCAN_in_the_large_cell": 0.84}, "below_conduction_band_in_HSE06_eV": 2.57}]}, "Sn_Ga": {"stable_charges_in_HSE06": [1], "charge_transition_levels": []}}, "states": [{"method": "HSE06", "charge": 2, "stable_for_fermi_levels_eV": [0.0, 0.79], "net_spin_μB": 3, "structure": "One Li lies on a 4-fold site of Ga, with 4 O at 1.83 to 1.93 Å. One Sn lies on a 6-fold site of Ga, with 6 O at 2.01 to 2.11 Å. Those two atoms are 3.22 Å apart. Its largest moments, in μB, are 0.93 on O, 0.83 on O and 0.83 on O.", "energy_eV": {"HSE06": 1335.615}, "of_which_Kumagai_Oba_correction_eV": 0.506, "nearest_atoms": ["Li 1.59 0.00 -0.25", "Sn -1.59 0.00 0.25", "O 0.27 0.00 1.01", "O 2.64 -1.55 0.00", "O 2.64 1.55 0.01", "O 1.27 0.00 -2.15", "O -3.57 0.00 -0.14", "O -1.23 1.57 -0.98", "O -1.23 -1.57 -0.99", "O -1.79 -1.56 1.65", "O -1.80 1.56 1.65"], "next_state_found": {"method": "HSE06", "higher_by_eV": {"HSE06": 0.01}, "net_spin_μB": 1, "structure": "One Sn lies on a 6-fold site of Ga, with 6 O at 2.01 to 2.11 Å. One Li lies on a 4-fold site of Ga, with 4 O at 1.83 to 1.93 Å. Those two atoms are 3.22 Å apart. Its largest moments, in μB, are 0.92 on O, 0.83 on O and -0.82 on O. With opposed moments it may be a broken-symmetry stand-in, in which case the true spin state and the gaps to other spins may differ."}}, {"method": "HSE06", "charge": 1, "stable_for_fermi_levels_eV": [0.79, 1.0], "net_spin_μB": 2, "structure": "One Li lies on a 4-fold site of Ga, with 4 O at 1.83 to 1.93 Å. One Sn lies on a 6-fold site of Ga, with 6 O at 2.01 to 2.12 Å. Those two atoms are 3.18 Å apart. Its largest moments, in μB, are 0.83 on O and 0.83 on O.", "energy_eV": {"HSE06": 1336.401}, "of_which_Kumagai_Oba_correction_eV": 0.109, "nearest_atoms": ["Li 1.56 0.00 -0.32", "Sn -1.56 0.00 0.32", "O 1.17 0.00 -2.10", "O 0.29 0.00 1.09", "O 2.65 -1.54 0.08", "O 2.65 1.54 0.09", "O -1.25 1.59 -0.88", "O -1.25 -1.59 -0.89", "O -3.55 0.00 -0.04", "O -1.78 -1.56 1.74", "O -1.78 1.56 1.74"], "next_state_found": {"method": "HSE06", "higher_by_eV": {"HSE06": 0.29}, "net_spin_μB": 2, "structure": "One Li lies on a 6-fold site of Ga, with 6 O at 1.97 to 2.15 Å. One Sn lies on a 6-fold site of Ga, with 6 O at 1.96 to 2.13 Å. Those two atoms are 2.99 Å apart. Its largest moments, in μB, are 0.91 on O and 0.77 on O."}}, {"method": "HSE06", "charge": 0, "stable_for_fermi_levels_eV": [1.0, 1.18], "net_spin_μB": 1, "structure": "One Sn lies on a 6-fold site of Ga, with 6 O at 1.96 to 2.14 Å. One Li lies on a 6-fold site of Ga, with 6 O at 1.97 to 2.16 Å. Those two atoms are 2.97 Å apart. Its largest moments, in μB, are 0.89 on O.", "energy_eV": {"HSE06": 1337.403}, "of_which_Kumagai_Oba_correction_eV": 0, "nearest_atoms": ["Sn 0.00 1.48 -0.04", "Li 0.00 -1.48 0.04", "O 0.46 0.04 -1.29", "O -1.91 -1.53 -0.43", "O -2.00 1.52 -0.41", "O 0.32 3.11 -1.23", "O -0.14 0.10 1.46", "O 1.96 -1.51 0.73", "O 1.96 1.57 0.64", "O -0.17 3.08 1.37", "O 0.36 -3.13 -1.30", "O -0.15 -3.17 1.39"], "next_state_found": {"method": "HSE06", "higher_by_eV": {"HSE06": 0.04}, "net_spin_μB": 1, "structure": "One Li lies on a 4-fold site of Ga, with 4 O at 1.81 to 2.05 Å. One Sn lies on a 6-fold site of Ga, with 6 O at 2.01 to 2.11 Å. Those two atoms are 3.32 Å apart. Its largest moments, in μB, are 0.91 on O."}}, {"method": "HSE06", "charge": -1, "stable_for_fermi_levels_eV": [1.18, 4.18], "net_spin_μB": 0, "structure": "One Sn lies on a 6-fold site of Ga, with 6 O at 1.96 to 2.15 Å. One Li lies on a 6-fold site of Ga, with 6 O at 1.96 to 2.36 Å. Those two atoms are 3.08 Å apart.", "energy_eV": {"HSE06": 1338.582}, "of_which_Kumagai_Oba_correction_eV": 0.171, "nearest_atoms": ["Sn -0.01 1.54 0.04", "Li 0.01 -1.54 -0.04", "O 0.47 -3.07 -1.17", "O 0.46 0.11 -1.21", "O -1.95 -1.43 -0.32", "O -2.01 1.59 -0.32", "O -0.15 0.19 1.56", "O 0.31 3.18 -1.15", "O 1.95 1.65 0.72", "O 1.95 -1.43 0.84", "O -0.18 3.15 1.45", "O -0.15 -3.11 1.50"], "next_state_found": {"method": "HSE06", "higher_by_eV": {"HSE06": 0.04}, "net_spin_μB": 0, "structure": "One Li lies on a 6-fold site of Ga, with 6 O at 1.94 to 2.38 Å. One Sn lies on a 6-fold site of Ga, with 6 O at 2.01 to 2.11 Å. Those two atoms are 3.19 Å apart."}}], "search": {"charges_tried": [-3, -2, -1, 0, 1, 2, 3], "r2SCAN_relaxations_in_the_small_cell": 468, "r2SCAN_relaxations_in_the_main_cell": 48, "HSE06_relaxations": 18}, "host_crystal": {"lattice": "relaxed in r²SCAN", "primitive_cell_Å": ["0.0000 3.0389 0.0000", "-1.3883 0.0000 5.6397", "6.1273 -1.5195 0.0024"], "atoms_Å": ["Ga 0.7000 0.0000 1.6630", "Ga 4.0390 1.5195 3.9792", "Ga 3.9246 0.0000 1.0480", "Ga 0.8144 1.5195 4.5941", "O 1.1667 0.0000 3.4363", "O 3.5723 1.5195 2.2059", "O 2.0360 0.0000 0.3591", "O 2.7030 1.5195 5.2830", "O 5.0319 0.0000 4.2674", "O -0.2929 1.5195 1.3748"], "static_permittivity_in_r2SCAN_xx_yy_zz": [10.2, 10.4, 12.2], "supercells": {"small": {"atoms": 80, "nearest_image_Å": 9.5}, "main": {"atoms": 170, "nearest_image_Å": 12.6, "matrix": [[-2, -2, -1], [-4, 1, 0], [1, -1, -2]], "k_point": [0.23, -0.188, -0.083]}, "large": {"atoms": 340, "nearest_image_Å": 16.3}}}, "notes_on_the_results": {"notes_with_values_in_HSE06_unless_they_name_another_method": ["Li_Ga–Sn_Ga(+2) has another spin within 0.1 eV, so its spin is undecided.", "Li_Ga(+1) has another spin within 0.1 eV, so its spin is undecided.", "Li_Ga(+2) has a state in which atoms of the host have joined or left their sites to take the further holes, which isn't counted. It would lie under the less positive charges for a Fermi level below 1.05 eV.", "In HSE06 the host traps a hole by itself, 0.24 eV from the band's edge, so a further one that a defect holds no more than 0.05 eV deeper isn't counted."]}, "run_times": ["search of many r²SCAN relaxations, four at a time, in the small cell, 11 runs (80 atoms): 839 to 2,320 s each on 16 vCPUs (AMD EPYC).", "r²SCAN relaxation, in the main cell, 49 runs: 52 to 361 s each on 8 vCPUs (AMD EPYC, Intel Xeon).", "HSE06 band edges, in the primitive cell (10 atoms): 16 s on 32 vCPUs (AMD EPYC).", "r²SCAN band edges, in the primitive cell, 2 runs (10 atoms): 4 to 44 s each on 32 vCPUs (AMD EPYC).", "HSE06 relaxation, in the main cell, 19 runs: 7 to 21 s each on one H100.", "r²SCAN relaxation, in the large cell: 58 s on 32 vCPUs (AMD EPYC).", "r²SCAN relaxation, in the large cell, 5 runs: 7 to 13 s each on one H100.", "PBE0 relaxation, in the main cell, 6 runs: 6 to 11 s each on one H100.", "PBE0 band edges, in the primitive cell (10 atoms): 13 s on 32 vCPUs (AMD EPYC)."]}